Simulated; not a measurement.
{"material": "amorphous P₁₄Se₄₇Te₃₉", "nominal_atomic_percent": {"P": 14.0, "Se": 47.0, "Te": 39.0}, "how_its_cells_were_made": "A learned potential (a NEP) cooled 6 melts of about 100 atoms (starting temperature 1200 K) at 0.7 K/ps, under 0.3 GPa, and another, PET-MAD, annealed them. VASP, in r²SCAN+rVV10 without spin, then relaxed each glass's atoms and volume at 0 K. The melts were cooled under a load, which was chosen to bring six trial glasses near their measured densities. So fast a quench leaves more disorder than a real glass has, and the composition may really crystallise or unmix.", "cell": "Number 2 of 6. One cell's values scatter about the glass's.", "atoms_in_the_cell": {"P": 14, "Se": 47, "Te": 39}, "structure": {"method": "A learned potential's quench, last relaxed in r²SCAN+rVV10 by our DFT code.", "cubic_cell_side_angstrom": 14.768, "positions_angstrom": {"P": [[8.05, 11.29, 2.33], [13.0, 6.57, 14.52], [10.16, 5.94, 1.46], [11.12, 4.32, 2.72], [2.06, 4.12, 5.22], [2.43, 1.39, 11.26], [4.39, 12.31, 9.6], [3.54, 13.13, 6.51], [2.73, 9.07, 9.99], [13.62, 0.43, 10.24], [7.06, 7.82, 12.87], [13.29, 14.7, 3.82], [1.08, 8.63, 0.78], [10.56, 14.48, 9.55]], "Se": [[3.96, 4.77, 6.28], [0.42, 6.47, 0.42], [12.35, 13.27, 10.41], [11.43, 3.87, 14.19], [7.55, 13.09, 0.88], [11.91, 7.42, 1.61], [1.41, 9.68, 13.71], [11.8, 13.03, 3.44], [9.37, 7.81, 12.83], [8.47, 11.92, 4.35], [9.77, 10.06, 1.49], [11.91, 5.08, 4.56], [9.98, 10.92, 14.04], [11.98, 1.09, 5.26], [0.07, 13.64, 5.13], [12.8, 8.33, 13.11], [4.58, 13.67, 2.72], [11.94, 1.48, 9.09], [14.53, 9.65, 2.15], [4.13, 10.24, 8.59], [2.63, 12.43, 2.95], [0.44, 3.1, 9.14], [6.72, 9.94, 13.67], [12.73, 3.4, 1.44], [0.31, 14.0, 12.84], [6.95, 7.75, 9.94], [5.28, 12.74, 0.55], [5.03, 9.88, 4.23], [2.85, 13.71, 8.66], [4.6, 0.6, 11.43], [8.71, 6.75, 3.0], [0.52, 1.55, 7.34], [9.37, 0.32, 11.39], [2.68, 3.23, 9.85], [10.18, 9.71, 9.64], [2.3, 2.32, 13.37], [5.66, 12.57, 6.79], [0.6, 5.67, 6.07], [1.93, 7.48, 8.62], [6.18, 3.67, 13.25], [3.31, 8.28, 1.27], [6.69, 6.8, 0.14], [9.55, 2.7, 3.13], [6.45, 9.72, 2.29], [6.96, 4.22, 8.19], [1.23, 10.65, 10.56], [2.18, 4.82, 3.0]], "Te": [[1.23, 13.65, 1.12], [7.07, 8.29, 7.46], [9.55, 2.08, 13.98], [9.51, 6.98, 7.15], [4.93, 2.32, 6.93], [10.66, 4.67, 9.91], [9.93, 10.78, 7.32], [8.33, 4.4, 6.04], [0.05, 7.52, 4.14], [3.12, 11.93, 11.77], [9.37, 11.77, 10.99], [6.69, 11.37, 11.55], [9.33, 5.29, 12.28], [0.06, 3.39, 12.97], [3.57, 7.71, 12.0], [12.33, 6.83, 9.45], [13.61, 3.02, 5.8], [14.27, 7.18, 11.35], [13.65, 13.18, 7.31], [0.84, 1.28, 2.35], [12.0, 12.48, 14.26], [6.56, 2.55, 4.65], [7.87, 3.17, 1.17], [10.91, 14.18, 1.32], [9.73, 8.36, 4.73], [4.9, 6.2, 10.1], [14.67, 8.99, 7.84], [4.12, 7.57, 3.62], [8.13, 2.27, 9.78], [3.32, 2.7, 2.13], [7.65, 14.69, 4.28], [12.53, 10.79, 6.36], [9.05, 14.75, 6.64], [4.61, 5.43, 14.41], [6.86, 14.75, 8.32], [1.15, 9.66, 5.51], [3.4, 0.52, 5.25], [5.51, 1.25, 13.74], [13.32, 0.96, 12.81]]}}, "density": {"method": "The volume that VASP's r²SCAN+rVV10 gave after the learned potential's quench.", "known_error": "It was about 4% under the measured density in 32 chalcogenide glasses and films.", "g_per_cm3": 4.7}, "thermal_conductivity": {"method": "Calculated by the harmonic theory of Allen and Feldman, in r²SCAN+rVV10 without spin, by our plane-wave PAW DFT code. That relaxed the cell's atoms again at its volume, to 0.003 eV/Å, and found its force constants by perturbation theory, at 300 eV and Γ. They were interpolated to 4×4×4 wavevectors, with the long-ranged forces of the Born charges. A mode's diffusivity sums its couplings to the others by the heat flux, and we gave that sum's delta function a Gaussian's standard deviation of 0.32 meV, which is four spacings of the lower half of the modes. The modes have Bose–Einstein statistics, and the structure is frozen at every temperature. Anharmonicity, the long free paths of sound waves, any electrons' heat and a film's interfaces are left out.", "known_error": "It usually reads low, and it failed its check on changes. For about 35 chalcogenide glasses and films at room temperature, it gave a median of about 0.75 of the measured value, and 0.6 to 1.15 for eight in ten. Most bulk selenides read about 0.7, as did Ge₂Sb₂Te₅, the best-measured film, while one laboratory's films and two Te-rich glasses mostly read high. It followed the changes among bulk Ge–Ga–Se glasses, but among like tellurides it did worse than assuming none. Other temperatures are unchecked, and many such glasses soften or crystallise below 600 K.", "at_300_k_w_per_m_k": 0.126, "along_x_y_and_z_at_300_k_w_per_m_k": [0.128, 0.118, 0.132], "by_temperature_w_per_m_k": {"100 K": 0.119, "150 K": 0.123, "200 K": 0.125, "250 K": 0.126, "300 K": 0.126, "400 K": 0.127, "500 K": 0.127, "600 K": 0.127}}, "dielectric_response": {"method": "Perturbation theory in r²SCAN+rVV10 by our DFT code, on one shifted k-point, with the ions' part from the harmonic modes at Γ. One soft mode can dominate that part in a cell.", "known_error": "These weren't checked against measurements, and defect levels in a quenched cell's gap can inflate them. In 99 chalcogenide cells the electronic constant was a median 6% above that of a method in VASP, and the static one 9%. In this cell, the program warned that the k-points may be too few for this response.", "electronic_dielectric_constant": 10.8, "static_dielectric_constant": 19.6, "mean_born_charges_e": {"P": 1.62, "Se": -1.0, "Te": 0.63}}, "run_times": ["r²SCAN+rVV10 relaxation, perturbation theory with a field and Allen–Feldman sums in our DFT code (100 atoms): 1,356 s on 16 vCPUs (AMD EPYC)."]}